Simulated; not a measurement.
{"formula": "IrAs2", "space_group": "P2_1/c", "property": "relaxed structure and ground state", "method": {"name": "vdW-DF3-opt2", "program": "VASP 6.6.1", "in_general": "The crystal is relaxed with density functional theory in VASP, a plane-wave PAW code, using vdW-DF3-opt2, a nonlocal van der Waals functional, with spin. DFT starts from a learned potential's guess (PET-MAD or PET-OMat) where that lies near the starting structure, and from the starting structure too where the guess goes far. A few collinear magnetic orders are tried wherever a moment survives, and the relaxation keeps the starting symmetry unless such an order lowers it. All this is at 0 K, for perfectly ordered crystals, without zero-point energy, spin–orbit coupling or a Hubbard U. VASP gives the energies, forces and stresses, and our own optimiser moves the atoms and the cell, with the stress corrected for the finite cutoff."}, "values": {"volume_Å3_per_atom": 17.79, "density_g_per_cm3": 10.64, "formation_energy_eV_per_atom": -0.45, "band_gap_eV": 0.82, "least_direct_gap_eV": 0.91, "magnetic_order": "none"}, "structure": {"cell": {"a": 6.107, "b": 6.119, "c": 6.213, "beta": 113.12}, "sites": [["Ir", "4e", 0.2275, 0.0001, 0.2078], ["As", "4e", 0.1617, 0.1295, 0.8153], ["As", "4e", 0.3458, 0.6272, 0.1252]], "relaxed_in": "vdW-DF3-opt2", "starting_structure": "a measured one from the Crystallography Open Database", "before_relaxation": {"space_group": "P2_1/c", "cell": {"a": 6.055, "b": 6.072, "c": 6.159, "beta": 113.2}, "sites": [["Ir", "4e", 0.218, 0, 0.207], ["As", "4e", 0.162, 0.134, 0.818], ["As", "4e", 0.349, 0.625, 0.13]]}}, "measured": ["Measured at an unlisted temperature: a = 6.055 Å, b = 6.072 Å, c = 6.159 Å and β = 113.20° (Acta Chemica Scandinavica, 1971; COD 9009907). The relaxed volume is 2.6% larger. In the measured cell, the relaxed fractional coordinates put every atom within 0.06 Å of its measured place."], "notes_on_the_results": {"notes": ["Relaxed IrAs₂: space group P2_1/c, 12 atoms in the primitive cell, 17.79 Å³ per atom, 10.64 g/cm³", "Neighbours: Ir has 6 As at 2.44 to 2.53 Å and 1 Ir at 2.96 Å [IrAs₆ octahedron, angles 81 to 106°]. As1 has 3 Ir (2 at 2.44 and 1 at 2.46 Å) and 1 As at 2.48 Å. As2 has 1 As at 2.48 Å and 3 Ir (1 at 2.51, 1 at 2.52 and 1 at 2.53 Å).", "Formation energy: −0.450 eV per atom, from fcc Ir (space group Fm-3m) and grey As (space group R-3m).", "Magnetism: no moments survive from a start with parallel spins.", "Band gap (vdW-DF3-opt2): 0.82 eV, indirect, from the zone-boundary point k = (0.5, 0, 0) to Γ. The least direct gap is 0.91 eV, at a point near k = (0.42, 0.48, −0.55). Here k is in the reciprocal axes of the conventional cell."]}, "run_times": {"this_calculation": ["VASP, vdW-DF3-opt2 single point, 3 runs (12 atoms): from 50 s (3×3×3 k-mesh, spin-polarised, light settings) to 2.7 min (96 k-points) on 16 vCPUs (AMD EPYC), summing to 5.9 min.", "The learned potential PET-OMat, finite-difference Hessian to precondition DFT's relaxation (12 atoms): 12 s on 4 vCPUs (AMD EPYC).", "VASP, vdW-DF3-opt2 relaxation (12 atoms, 48 k-points, 3 steps): 3.2 min on 16 vCPUs (AMD EPYC).", "VASP, vdW-DF3-opt2 single point with band energies (12 atoms, 96 k-points, bands at 342 k-points): 10 min on 16 vCPUs (AMD EPYC).", "Together these used 5.1 vCPU-hours."]}}